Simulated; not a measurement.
{"formula": "Li2PbCeCl8", "space_group": "P-1", "property": "Bader charges", "method": {"name": "r²SCAN+rVV10, with Bader's analysis of the density", "program": "our DFT code", "known_error": "In our tests on over 100 crystals, our DFT code's and VASP's mean charges of an element differed by 0.01 e in the median, and by about 0.3 e at most, in perchlorates, where our DFT code's match a calculation with all the electrons."}, "notes": ["Sites are numbered by element in the order of the structure's list, and are given only where an element's atoms differ by 0.05 e or more.", "A Bader charge is not an oxidation state: in a salt it's usually smaller, and in an alloy it also counts how the atoms share the space.", "Our own script averages the atoms' charges, and gives any maximum of the density on a bond between two like atoms of a non-metal or metalloid to those atoms.", "The values leave out spin–orbit coupling."], "caution": "The crystal's structure or ground state is in some doubt; see the notes after the results.", "values": {"mean_charges_e": {"Li": 0.9, "Pb": 1.36, "Ce": 2.21, "Cl": -0.67}, "charges_of_unlike_sites_e": {"Cl1": -0.59, "Cl2": -0.68, "Cl3": -0.63, "Cl4": -0.79}, "mean_basin_volumes_Å3": {"Li": 3.7, "Pb": 24.3, "Ce": 17.7, "Cl": 34.1}}, "structure": {"cell": {"a": 6.277, "b": 6.515, "c": 8.507, "alpha": 71.68, "beta": 90.36, "gamma": 79.2}, "sites": [["Li", "2i", 0.4573, 0.3568, 0.1738], ["Pb", "1a", 0, 0, 0], ["Ce", "1b", 0, 0, 0.5], ["Cl", "2i", 0.1183, 0.234, 0.6727], ["Cl", "2i", 0.0985, 0.2642, 0.2059], ["Cl", "2i", 0.3841, 0.7513, 0.5512], ["Cl", "2i", 0.4225, 0.7361, 0.0587]], "relaxed_in": "r²SCAN+rVV10", "starting_structure": "a calculated one from the Alexandria database"}, "ground_state": {"method": "r²SCAN+rVV10", "program": "our DFT code", "energy_above_hull_meV_per_atom": 61, "magnetic_order": "none"}, "notes_on_the_results": {"notes": ["The remaining notes are on the crystal's structure and ground state.", "Spin–orbit coupling narrows the gap in r²SCAN+rVV10 little, if at all. In our tests on such compounds of Pb, Bi or Po, that gap was typically 20 to 30% narrower than HSE06's, which may itself be too wide."]}, "run_times": {"this_property": ["Our DFT code, r²SCAN+rVV10 single point with Bader charges (12 atoms, 120 k-points): 33 s on 16 vCPUs (Intel Xeon)."]}}